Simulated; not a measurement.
{"formula": "Li2SrGeO2S2", "space_group": "C2", "property": "spin–orbit splittings at the band edges", "method": {"name": "r²SCAN with spin–orbit coupling", "program": "dft", "known_error": "In our tests on 11 semiconductors with no atom heavier than tellurium, r²SCAN's split-off energies were typically 5% under the measured ones (in Carrier and Wei, arXiv:cond-mat/0403409), while its gaps are usually too narrow, and its spin splittings have had only one test against measurement (Sakano et al., arXiv:1205.3005)."}, "notes": ["The bands, and so the gap, were made self-consistent with spin–orbit coupling, with no atom moved.", "Coordinates of k are in the reciprocal axes of the conventional cell.", "The remaining notes are on the crystal's structure and ground state.", "The gap in r²SCAN is typically 20 to 30% too narrow, by our tests."], "caution": "The crystal's structure or ground state is in some doubt; see the notes after the results.", "values": {"r²SCAN_gap_without_the_coupling_eV": 4.08, "r²SCAN_gap_with_the_coupling_eV": 4.07, "valence_top_at": "near k = (1, 0, −0.38)", "conduction_bottom_at": "Γ", "valence_spin_splitting_meV": 14, "conduction_spin_splitting_meV": 0, "conduction_spin_splitting_coefficient_α_eV_Å": "under 0.05"}, "structure": {"cell": {"a": 9.163, "b": 5.259, "c": 6.496, "beta": 116.74}, "sites": [["Li", "4c", 0.1735, 0, 0.522], ["Sr", "2a", 0, 0.2909, 0], ["Ge", "2b", 0, 0.5261, 0.5], ["O", "4c", 0.1331, 0.3375, 0.4383], ["S", "4c", 0.1161, 0.7745, 0.8095]], "relaxed_in": "r²SCAN", "starting_structure": "a calculated one from the Open Quantum Materials Database"}, "ground_state": {"method": "r²SCAN", "program": "dft", "energy_above_hull_meV_per_atom": 56, "magnetic_order": "none"}, "notes_on_the_results": {"notes": ["Without the coupling, neither edge is a threefold level that lies clear of the other bands, so no split-off energy is given.", "Spins at the valence edge: the band's two branches lie 14 meV apart. The edge lies 0.135 Å⁻¹ from the zone-boundary point k = (1, 0, −0.5), where time reversal makes them meet, and 21 meV higher than the band there. That is more than the splitting, so the edge has been moved by something else, and no linear coefficient describes it. Close to that point the band's branches part by 2αk, with α of 0.08 eV Å roughly along [1 0 3] and next to nothing across it, which doesn't count as the edge's.", "Spins at the conduction edge: the band's two branches lie within 1 meV of each other. Near Γ they have no splitting that is linear in k, or one with a coefficient under 0.05 eV Å. The fit gives about 0.031, which is too small to be resolved here.", "The remaining notes are on the crystal's structure and ground state.", "The crystal's relaxation moved far from the starting structure."]}, "run_times": {"this_property": ["r²SCAN+SOC single point with band energies (8 atoms, 60 k-points, with a search for the band edges over many further k-points): 13 s on 16 vCPUs (Intel Xeon)."]}}